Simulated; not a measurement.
{"formula": "Na4Ho3YSe8", "space_group": "R-3m", "property": "band gap", "method": {"name": "HSE06, without phonons or spin–orbit coupling", "program": "our DFT code", "known_error": "In our tests on six semiconductors with 4f electrons in the core, HSE06's gap was narrower than the measured one, mostly an edge of absorption, by 0.35 eV on average and by up to 0.6."}, "notes": ["Whether the gap is direct is left open, since the calculated cell is nearly 4 copies of a smaller one, whose bands it folds together.", "Real 4f levels can lie within the gap, and absorb light below it.", "The remaining notes are on the crystal's structure and ground state.", "Ho is calculated as trivalent, with its 4f electrons held in the core, so their moment and levels are left out. Its PAW file is pslibrary's, regenerated with an added f projector that was set by agreement with VASP."], "structure": {"cell": {"a": 8.181, "c": 20.592}, "sites": [["Na", "3a", 0, 0, 0], ["Na", "9e", 0.5, 0, 0], ["Ho", "9d", 0.5, 0, 0.5], ["Y", "3b", 0, 0, 0.5], ["Se", "6c", 0, 0, 0.2438], ["Se", "18h", 0.1659, 0.8341, 0.0892]], "relaxed_in": "r²SCAN+rVV10", "starting_structure": "a calculated one from the Alexandria database"}, "values": {"band_gap_eV": 2.64, "gap_type": null, "least_direct_gap_eV": null}, "ground_state": {"method": "r²SCAN+rVV10", "program": "our DFT code", "energy_above_hull_meV_per_atom": 0, "band_gap_eV": 2.19, "magnetic_order_without_4f_moments": "none"}, "run_times": {"this_property": ["Our DFT code, HSE06 single point with band energies (16 atoms, 3×3×3 k-mesh, bands at 2 k-points): 2.1 min on 16 vCPUs (Intel Xeon)."]}}